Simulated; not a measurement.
{"formula": "MnGa2Se3S", "space_group": "P1", "property": "orbital make-up of the electronic states", "method": {"name": "r²SCAN, with Löwdin's projections of the states", "program": "our DFT code", "known_error": "In our tests on 61 crystals, our DFT code and VASP agreed within 0.05 eV on a centre and 1 point on a share nine times in ten, but another choice of orbitals often changes a share by 10 to 60% of itself, and typically moves a centre by 0.1 eV, or by 0.3 for an early metal's d and 0.7 for a metal's p."}, "notes": ["Our DFT code projects the states on free atoms' orbitals, made orthogonal by Löwdin's method, and our own script averages over energy, so counts and shares are approximate.", "A shell's centre is the mean energy of the middle 80% of its filled states, over all its element's atoms, and its marks are the means around their 10% and 90% points. Its count includes its share of the bonds, so a formally empty shell has one too.", "The shares of the highest filled and the lowest empty state are means over any states that are degenerate with them. Those within 0.3 eV can differ, since a flatter band nearby can outweigh that state.", "The rest of the states lies in shells that aren't named, such as most elements' outer s, or in no orbital, as between the atoms. Most metals' empty p shells aren't projected on, so their neighbours' counts and shares take in part of that weight.", "These states are calculated without spin–orbit coupling, which would split Se 4p.", "The remaining notes are on the crystal's structure and ground state.", "r²SCAN can choose the wrong magnetic order, or give one to a crystal that really has none."], "caution": "The crystal's structure or ground state is in some doubt; see the notes after the results.", "values": {"filled_shells": {"Mn 3d": {"electrons_per_atom": 5.3, "centre_eV": -2.59, "lower_mark_eV": -3.7, "upper_mark_eV": -0.8}, "Ga 4s": {"electrons_per_atom": 1.0, "centre_eV": -7.29, "lower_mark_eV": -13.3, "upper_mark_eV": -4.3}, "Ga 4p": {"electrons_per_atom": 1.7, "centre_eV": null, "lower_mark_eV": null, "upper_mark_eV": -1.7}, "Se 4p": {"electrons_per_atom": 4.6, "centre_eV": -2.33, "lower_mark_eV": -5.1, "upper_mark_eV": -0.6}, "S 3p": {"electrons_per_atom": 4.7, "centre_eV": -2.78, "lower_mark_eV": -5.6, "upper_mark_eV": -0.8}}, "shares_within_0.3_eV_of_the_valence_band_top_percent": {"Se 4p": 65, "Mn 3d": 16, "S 3p": 12, "Ga 4p": 2, "the rest": 3}, "shares_within_0.3_eV_of_the_conduction_band_bottom_percent": {"Mn 3d": 56, "Ga 4s": 16, "Se 4p": 10, "Ga 4p": 4, "S 3p": 3, "the rest": 11}, "shares_of_the_highest_filled_state_percent": {"Se 4p": 68, "Mn 3d": 14, "S 3p": 12, "Ga 4p": 3, "the rest": 3}, "shares_of_the_lowest_empty_state_percent": {"Ga 4s": 28, "Mn 3d": 20, "Se 4p": 14, "S 3p": 4, "the rest": 34}}, "structure": {"cell": {"a": 5.617, "b": 5.674, "c": 6.647, "alpha": 115.18, "beta": 114.21, "gamma": 90.54}, "sites": [["Mn", "1a", 0, 0, 0], ["Ga", "1a", 0.2412, 0.7315, 0.4869], ["Ga", "1a", 0.4842, 0.4854, 0.9931], ["Se", "1a", 0.104, 0.5861, 0.7231], ["Se", "1a", 0.6048, 0.1196, 0.7238], ["Se", "1a", 0.8573, 0.8676, 0.2614], ["S", "1a", 0.372, 0.3828, 0.2475]], "relaxed_in": "r²SCAN", "starting_structure": "a calculated one from the Open Quantum Materials Database"}, "ground_state": {"method": "r²SCAN", "program": "our DFT code", "energy_above_hull_meV_per_atom": 4, "magnetic_order": "antiferromagnetic"}, "notes_on_the_results": {"notes": ["Part of Ga 4p lies far down, among the s bands, which pull its lower mark down to −12.8 eV, and can pull its centre too, which comes out at −5.70 eV, so neither is given as a value.", "Energies are from the valence-band top, and states are counted down to −12 eV, or −17 for Ga 4s, Ga 4p, Se 4p and S 3p. A shell may have gaps between its marks, so its centre is a mean and needn't be a level. Weight in a distant band can pull a mark far out, and the centre too.", "The remaining notes are on the crystal's structure and ground state.", "Without a U, the gap in r²SCAN of a compound with moments on an open d shell can be several times too narrow."]}, "run_times": {"this_property": ["Our DFT code, r²SCAN single point with density of states (14 atoms, 60 k-points, 594-point k-mesh for the density of states, spin-polarised): 3.6 min on 16 vCPUs (AMD EPYC)."]}}